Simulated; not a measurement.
{"formula": "Ti7Ni6", "space_group": "R-3m", "property": "magnetic ground state among collinear orders", "method": {"name": "r²SCAN", "program": "dft", "known_error": "On metals with no moment on V to Ni or in an f shell in our tests, it told rightly whether a magnet has a net moment or is an antiferromagnet in 4 of 7, gave moments to 7 of 18 that have no magnetic order, and made weak magnets' moments several times too large. Its competing phases and elements may have used any of our builds. Put on one zero, their energies agreed within 0.13 meV per atom in nine of ten, but about one magnetic run in fifty ended in another state."}, "notes": ["The moments are spins alone, and a site's is that within a sphere whose radius is about 0.4 of its atom's shortest bond.", "A label such as Ti2 counts that element's sites, in the structure's order.", "The polarisation is averaged over about 0.1 eV.", "Moments that are too large can reverse the polarisation's sign, as they do in iron.", "In our tests r²SCAN made most magnetic metals' net moments too large, a few by over half. A weak moment can be several times too large, and even a large one may not be real."], "caution": "Some of these results are doubtful; see the notes after them.", "structure": {"cell": {"a": 4.842, "c": 25.944}, "sites": [["Ti", "3a", 0, 0, 0], ["Ti", "6c", 0, 0, 0.166], ["Ti", "6c", 0, 0, 0.3442], ["Ti", "6c", 0, 0, 0.4495], ["Ni", "18h", 0.1639, 0.8361, 0.7442]], "relaxed_in": "r²SCAN", "starting_structure": "a calculated one from the Open Quantum Materials Database"}, "values": {"magnetic_order": "ferromagnetic", "kind_of_order_is_decided_in_this_method": false, "net_moment_μB_per_formula_unit": 3.08, "magnetisation_T": 0.2, "site_moments_μB": {"Ti2": 0.23, "Ti3": 0.57, "Ti4": 0.1, "Ni": 0.11}, "spin_polarisation_at_fermi_level_percent": 18, "list_of_orders": [{"order": "parallel spins", "energy_meV_per_magnetic_atom": 0}, {"order": "spins opposed in all of the Ti4–Ti4 pairs at 2.62 Å and none of the Ti3–Ti3 pairs at 2.85 Å", "energy_meV_per_magnetic_atom": 4.7}, {"order": "spins opposed in all of the Ti4–Ti4 pairs at 2.62 Å and 1/3 of the Ti3–Ti3 pairs at 2.85 Å", "energy_meV_per_magnetic_atom": 11.4}]}, "ground_state": {"method": "r²SCAN", "program": "dft", "energy_above_hull_meV_per_atom": 23}, "notes_on_the_results": {"notes": ["By their coarse meshes of k-points, the list's energies can be several meV off.", "The magnetic order is undecided, since the lowest states are too close to rank with confidence. One of them has opposed spins and no net moment, and the values are for another.", "This is the lowest state found from 21 collinear starts. The list's distances and energies, per magnetic atom, are from rougher runs with fewer k-points, on the structure relaxed from parallel spins. With the two compared states relaxed and with the full k-points, the best other state lies 1.5 meV per magnetic atom higher. The list leaves out further states, from +14.9 up. The atoms that count as magnetic here are 2/7 of the Ti."]}}